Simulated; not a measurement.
{"formula": "CaIr2Ga5", "space_group": "Immm", "property": "Mössbauer parameters", "of": {"nucleus": "193Ir"}, "method": {"name": "r²SCAN", "program": "dft", "known_error": "These runs use's own PAW data, which differ from the ground state's."}, "notes": ["Spin–orbit coupling is left out, which can move the gradients at and beside Ir. In our tests it moved some heavy elements' by next to nothing, and Bi's in Bi₂Se₃ by over half.", "Where the asymmetry is near 1, the signs and Vzz's axis say little."], "values": {"sites": {"Ir": {"isomer_shift_mm_per_s": 0.59, "quadrupole_splitting_mm_per_s": 2.99, "Vzz_1e21_V_per_m2": 17.5, "asymmetry": 0.82, "Vzz_axis": "along a"}}}, "structure": {"cell": {"a": 3.851, "b": 7.311, "c": 10.182}, "sites": [["Ca", "2a", 0, 0, 0], ["Ir", "4j", 0.5, 0, 0.2641], ["Ga", "2d", 0.5, 0, 0.5], ["Ga", "8l", 0, 0.202, 0.3529]], "relaxed_in": "r²SCAN", "starting_structure": "a calculated one from the Alexandria database"}, "ground_state": {"method": "r²SCAN", "program": "dft", "energy_above_hull_meV_per_atom": 80, "magnetic_order": "none"}, "notes_on_the_results": {"notes": ["The parameters are for atoms at rest. Velocities are for the γ ray of 73 keV. The splitting has the sign of eQVzz, for the ground level's tabulated quadrupole moment Q of +751 mb (Stone, IAEA, INDC(NDS)-0833, 2021).", "By Löwdin's projections in the DFT code, Ir's d orbitals hold 8.16 electrons, and dxy + dx²−y² − (dxz + dyz)/2 − dz² is −0.07, with z along the axis of Vzz. These counts move charge from anions to cations, so they compare only between sites with like neighbours, and to about 0.03 electron. A positive imbalance makes Vzz more positive, but uneven p orbitals, which aren't counted, often outweigh it.", "The isomer shift is against Ir metal, from the density at the nucleus by a straight line that is fitted to the measured shifts of 7 sites. So few sites make the known error itself unsure, and five of them are complex ions, which we calculated in salts of our own choice."]}, "run_times": {"this_property": ["r²SCAN single point with electric field gradients (8 atoms, 3,024 k-points): 2.2 min on 4 vCPUs (Intel Xeon).", "r²SCAN single point with electric field gradients on a coarser k-mesh as a check (8 atoms, 1,600 k-points): 42 s on 4 vCPUs (Intel Xeon).", "r²SCAN single point (8 atoms, 640 k-points): 29 s on 4 vCPUs (AMD EPYC).", "Together these used 13 vCPU-minutes."]}}